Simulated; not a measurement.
{"series": "dissociative adsorption, as the crystal changes (reaction: SiHCl₃(g) → SiHCl₂* + Cl*; face: (001)-2×1; cover of the other sites: H; strain: that of growth on Si; at the two atoms of one dimer (bare Si and bare Si))", "what_changes": "the crystal", "about": "These values are gathered from the members' own records, and the series may have further members that aren't given here. A pair of members is compared in the methods that have both. The methods disagree on it if two put it in opposite orders, each by more than any stated margin, and it's otherwise too close to tell if one is within that margin. Signs are counted likewise. A percentage is null where the mean size is within the margin. Agreement between methods doesn't show that they're right.", "quantities": [{"quantity": "the barrier from the lowest earlier minimum on the surface to the saddle, in eV", "methods_and_checks": [{"for": ["Si", "Si₀.₂₅Ge₀.₇₅"], "about": "Plane-wave PAW DFT on slabs in the DFT code, with no zero-point terms. A learned potential proposed the structures, r²SCAN+rVV10 converged them, and any other method is a single point on those. This sort of step missed our check against measurements. Against 3 measured activation energies of hydrides' and HCl's sticking on Si(001) and Ge(001), with zero-point terms added and the lowest of our mechanisms for each, r²SCAN+rVV10 was off by 0.33 eV on average (98% of their mean size), and too low in each. On the same structures the error was 0.26 eV (77%) in HSE06-D3(BJ), 0.21 eV (62%) in rev-vdW-DF2, 0.19 eV (57%) in RPBE. An apparent activation energy of sticking is only a rough measure of the saddle's energy from the gas. RPBE has no dispersion term, so can put a state that dispersion binds, as it does a large adsorbed molecule, far too high. The methods' agreement is therefore also counted without it. A value “on a cluster” is a hybrid's on the slab, corrected to the named method on a cluster that is cut from it, and so isn't independent of that hybrid's."}, {"for": ["Si₀.₅Ge₀.₅", "Si₀.₇₅Ge₀.₂₅"], "about": "Plane-wave PAW DFT on slabs in the DFT code, with no zero-point terms. A learned potential proposed the structures, r²SCAN+rVV10 converged them, and any other method is a single point on those. This sort of step missed our check against measurements. Against 3 measured activation energies of hydrides' and HCl's sticking on Si(001) and Ge(001), with zero-point terms added and the lowest of our mechanisms for each, r²SCAN+rVV10 was off by 0.33 eV on average (98% of their mean size), and too low in each. On the same structures the error was 0.26 eV (77%) in HSE06-D3(BJ), 0.21 eV (62%) in rev-vdW-DF2, 0.19 eV (57%) in RPBE. An apparent activation energy of sticking is only a rough measure of the saddle's energy from the gas. RPBE has no dispersion term, so can put a state that dispersion binds, as it does a large adsorbed molecule, far too high. The methods' agreement is therefore also counted without it."}], "members": [{"member": "Si", "r²SCAN+rVV10": 0.18, "HSE06-D3(BJ)": 0.14, "rev-vdW-DF2": 0.19, "RPBE": 0.27, "ωB97M-V on a cluster": 0.2}, {"member": "Si₀.₂₅Ge₀.₇₅", "note": "Its own record lists a doubt.", "r²SCAN+rVV10": 0.23, "HSE06-D3(BJ)": 0.22, "rev-vdW-DF2": 0.26, "RPBE": 0.16, "ωB97M-V on a cluster": 0.28}, {"member": "Si₀.₅Ge₀.₅", "r²SCAN+rVV10": 0.25, "HSE06-D3(BJ)": 0.24, "rev-vdW-DF2": 0.28, "RPBE": 0.2, "ωB97M-V": 0.28}, {"member": "Si₀.₇₅Ge₀.₂₅", "r²SCAN+rVV10": 0.23, "HSE06-D3(BJ)": 0.21, "rev-vdW-DF2": 0.24, "RPBE": 0.3, "ωB97M-V": 0.24}], "agreement": {"margin": 0.03, "all methods but RPBE and ωB97M-V on a cluster": {"on_each_member's_sign": {"agree": 4, "disagree": 0}, "on_each_pair's_order": {"agree": 3, "disagree": 0, "too_close_to_tell": 3}}, "all methods": {"on_each_member's_sign": {"agree": 4, "disagree": 0}, "on_each_pair's_order": {"agree": 0, "disagree": 3, "too_close_to_tell": 3}}, "HSE06-D3(BJ) against r²SCAN+rVV10": {"on_each_member's_sign": {"agree": 4, "disagree": 0}, "on_each_pair's_order": {"agree": 3, "disagree": 0, "too_close_to_tell": 3}, "mean_difference": -0.02, "mean_absolute_difference_as_percent_of_the_mean_size": 9.0, "mean_absolute_difference_in_changes_between_members_as_percent_of_their_mean_size": 47.6}, "rev-vdW-DF2 against r²SCAN+rVV10": {"on_each_member's_sign": {"agree": 4, "disagree": 0}, "on_each_pair's_order": {"agree": 3, "disagree": 0, "too_close_to_tell": 3}, "mean_difference": 0.02, "mean_absolute_difference_as_percent_of_the_mean_size": 9.0, "mean_absolute_difference_in_changes_between_members_as_percent_of_their_mean_size": 38.1}, "ωB97M-V against r²SCAN+rVV10": {"on_each_member's_sign": {"agree": 2, "disagree": 0}, "on_each_pair's_order": {"agree": 0, "disagree": 0, "too_close_to_tell": 1}, "mean_difference": 0.02, "mean_absolute_difference_as_percent_of_the_mean_size": 8.3, "mean_absolute_difference_in_changes_between_members_as_percent_of_their_mean_size": null}, "RPBE against r²SCAN+rVV10": {"on_each_member's_sign": {"agree": 4, "disagree": 0}, "on_each_pair's_order": {"agree": 0, "disagree": 2, "too_close_to_tell": 4}, "mean_difference": 0.01, "mean_absolute_difference_as_percent_of_the_mean_size": 31.5, "mean_absolute_difference_in_changes_between_members_as_percent_of_their_mean_size": 285.7}, "ωB97M-V on a cluster against r²SCAN+rVV10": {"on_each_member's_sign": {"agree": 2, "disagree": 0}, "on_each_pair's_order": {"agree": 1, "disagree": 0}, "mean_difference": 0.035, "mean_absolute_difference_as_percent_of_the_mean_size": 17.1, "mean_absolute_difference_in_changes_between_members_as_percent_of_their_mean_size": 60.0}}}, {"quantity": "the largest rise on the whole way from the reactants to the products, any desorption included, in eV", "methods_and_checks": [{"for": ["Si", "Si₀.₂₅Ge₀.₇₅"], "about": "Plane-wave PAW DFT on slabs in the DFT code, with no zero-point terms. A learned potential proposed the structures, r²SCAN+rVV10 converged them, and any other method is a single point on those. This sort of step missed our check against measurements. Against 3 measured activation energies of hydrides' and HCl's sticking on Si(001) and Ge(001), with zero-point terms added and the lowest of our mechanisms for each, r²SCAN+rVV10 was off by 0.33 eV on average (98% of their mean size), and too low in each. On the same structures the error was 0.26 eV (77%) in HSE06-D3(BJ), 0.21 eV (62%) in rev-vdW-DF2, 0.19 eV (57%) in RPBE. An apparent activation energy of sticking is only a rough measure of the saddle's energy from the gas. RPBE has no dispersion term, so can put a state that dispersion binds, as it does a large adsorbed molecule, far too high. The methods' agreement is therefore also counted without it. A value “on a cluster” is a hybrid's on the slab, corrected to the named method on a cluster that is cut from it, and so isn't independent of that hybrid's."}, {"for": ["Si₀.₅Ge₀.₅", "Si₀.₇₅Ge₀.₂₅"], "about": "Plane-wave PAW DFT on slabs in the DFT code, with no zero-point terms. A learned potential proposed the structures, r²SCAN+rVV10 converged them, and any other method is a single point on those. This sort of step missed our check against measurements. Against 3 measured activation energies of hydrides' and HCl's sticking on Si(001) and Ge(001), with zero-point terms added and the lowest of our mechanisms for each, r²SCAN+rVV10 was off by 0.33 eV on average (98% of their mean size), and too low in each. On the same structures the error was 0.26 eV (77%) in HSE06-D3(BJ), 0.21 eV (62%) in rev-vdW-DF2, 0.19 eV (57%) in RPBE. An apparent activation energy of sticking is only a rough measure of the saddle's energy from the gas. RPBE has no dispersion term, so can put a state that dispersion binds, as it does a large adsorbed molecule, far too high. The methods' agreement is therefore also counted without it."}], "members": [{"member": "Si", "r²SCAN+rVV10": 0.18, "HSE06-D3(BJ)": 0.14, "rev-vdW-DF2": 0.19, "RPBE": 0.43, "ωB97M-V on a cluster": 0.2}, {"member": "Si₀.₂₅Ge₀.₇₅", "note": "Its own record lists a doubt.", "r²SCAN+rVV10": 0.23, "HSE06-D3(BJ)": 0.22, "rev-vdW-DF2": 0.26, "RPBE": 0.49, "ωB97M-V on a cluster": 0.28}, {"member": "Si₀.₅Ge₀.₅", "r²SCAN+rVV10": 0.25, "HSE06-D3(BJ)": 0.24, "rev-vdW-DF2": 0.28, "RPBE": 0.49, "ωB97M-V": 0.28}, {"member": "Si₀.₇₅Ge₀.₂₅", "r²SCAN+rVV10": 0.23, "HSE06-D3(BJ)": 0.21, "rev-vdW-DF2": 0.24, "RPBE": 0.47, "ωB97M-V": 0.24}], "agreement": {"margin": 0.03, "all methods but RPBE and ωB97M-V on a cluster": {"on_each_member's_sign": {"agree": 4, "disagree": 0}, "on_each_pair's_order": {"agree": 3, "disagree": 0, "too_close_to_tell": 3}}, "all methods": {"on_each_member's_sign": {"agree": 4, "disagree": 0}, "on_each_pair's_order": {"agree": 3, "disagree": 0, "too_close_to_tell": 3}}, "HSE06-D3(BJ) against r²SCAN+rVV10": {"on_each_member's_sign": {"agree": 4, "disagree": 0}, "on_each_pair's_order": {"agree": 3, "disagree": 0, "too_close_to_tell": 3}, "mean_difference": -0.02, "mean_absolute_difference_as_percent_of_the_mean_size": 9.0, "mean_absolute_difference_in_changes_between_members_as_percent_of_their_mean_size": 47.6}, "rev-vdW-DF2 against r²SCAN+rVV10": {"on_each_member's_sign": {"agree": 4, "disagree": 0}, "on_each_pair's_order": {"agree": 3, "disagree": 0, "too_close_to_tell": 3}, "mean_difference": 0.02, "mean_absolute_difference_as_percent_of_the_mean_size": 9.0, "mean_absolute_difference_in_changes_between_members_as_percent_of_their_mean_size": 38.1}, "ωB97M-V against r²SCAN+rVV10": {"on_each_member's_sign": {"agree": 2, "disagree": 0}, "on_each_pair's_order": {"agree": 0, "disagree": 0, "too_close_to_tell": 1}, "mean_difference": 0.02, "mean_absolute_difference_as_percent_of_the_mean_size": 8.3, "mean_absolute_difference_in_changes_between_members_as_percent_of_their_mean_size": null}, "RPBE against r²SCAN+rVV10": {"on_each_member's_sign": {"agree": 4, "disagree": 0}, "on_each_pair's_order": {"agree": 3, "disagree": 0, "too_close_to_tell": 3}, "mean_difference": 0.247, "mean_absolute_difference_as_percent_of_the_mean_size": 111.2, "mean_absolute_difference_in_changes_between_members_as_percent_of_their_mean_size": 33.3}, "ωB97M-V on a cluster against r²SCAN+rVV10": {"on_each_member's_sign": {"agree": 2, "disagree": 0}, "on_each_pair's_order": {"agree": 1, "disagree": 0}, "mean_difference": 0.035, "mean_absolute_difference_as_percent_of_the_mean_size": 17.1, "mean_absolute_difference_in_changes_between_members_as_percent_of_their_mean_size": 60.0}}}, {"quantity": "the saddle's energy from the gas, in eV", "methods_and_checks": [{"for": ["Si", "Si₀.₂₅Ge₀.₇₅"], "about": "Plane-wave PAW DFT on slabs in the DFT code, with no zero-point terms. A learned potential proposed the structures, r²SCAN+rVV10 converged them, and any other method is a single point on those. This sort of step missed our check against measurements. Against 3 measured activation energies of hydrides' and HCl's sticking on Si(001) and Ge(001), with zero-point terms added and the lowest of our mechanisms for each, r²SCAN+rVV10 was off by 0.33 eV on average (98% of their mean size), and too low in each. On the same structures the error was 0.26 eV (77%) in HSE06-D3(BJ), 0.21 eV (62%) in rev-vdW-DF2, 0.19 eV (57%) in RPBE. An apparent activation energy of sticking is only a rough measure of the saddle's energy from the gas. RPBE has no dispersion term, so can put a state that dispersion binds, as it does a large adsorbed molecule, far too high. The methods' agreement is therefore also counted without it. A value “on a cluster” is a hybrid's on the slab, corrected to the named method on a cluster that is cut from it, and so isn't independent of that hybrid's."}, {"for": ["Si₀.₅Ge₀.₅", "Si₀.₇₅Ge₀.₂₅"], "about": "Plane-wave PAW DFT on slabs in the DFT code, with no zero-point terms. A learned potential proposed the structures, r²SCAN+rVV10 converged them, and any other method is a single point on those. This sort of step missed our check against measurements. Against 3 measured activation energies of hydrides' and HCl's sticking on Si(001) and Ge(001), with zero-point terms added and the lowest of our mechanisms for each, r²SCAN+rVV10 was off by 0.33 eV on average (98% of their mean size), and too low in each. On the same structures the error was 0.26 eV (77%) in HSE06-D3(BJ), 0.21 eV (62%) in rev-vdW-DF2, 0.19 eV (57%) in RPBE. An apparent activation energy of sticking is only a rough measure of the saddle's energy from the gas. RPBE has no dispersion term, so can put a state that dispersion binds, as it does a large adsorbed molecule, far too high. The methods' agreement is therefore also counted without it."}], "members": [{"member": "Si", "r²SCAN+rVV10": -0.18, "HSE06-D3(BJ)": -0.39, "rev-vdW-DF2": -0.19, "RPBE": 0.43, "ωB97M-V on a cluster": -0.29}, {"member": "Si₀.₂₅Ge₀.₇₅", "note": "Its own record lists a doubt.", "r²SCAN+rVV10": -0.17, "HSE06-D3(BJ)": -0.38, "rev-vdW-DF2": -0.12, "RPBE": 0.49, "ωB97M-V on a cluster": -0.28}, {"member": "Si₀.₅Ge₀.₅", "r²SCAN+rVV10": -0.15, "HSE06-D3(BJ)": -0.36, "rev-vdW-DF2": -0.12, "RPBE": 0.49, "ωB97M-V": -0.25}, {"member": "Si₀.₇₅Ge₀.₂₅", "r²SCAN+rVV10": -0.15, "HSE06-D3(BJ)": -0.35, "rev-vdW-DF2": -0.14, "RPBE": 0.47, "ωB97M-V": -0.25}], "agreement": {"margin": 0.03, "all methods but RPBE and ωB97M-V on a cluster": {"on_each_member's_sign": {"agree": 4, "disagree": 0}, "on_each_pair's_order": {"agree": 0, "disagree": 0, "too_close_to_tell": 6}}, "all methods": {"on_each_member's_sign": {"agree": 0, "disagree": 4}, "on_each_pair's_order": {"agree": 0, "disagree": 0, "too_close_to_tell": 6}}, "HSE06-D3(BJ) against r²SCAN+rVV10": {"on_each_member's_sign": {"agree": 4, "disagree": 0}, "on_each_pair's_order": {"agree": 0, "disagree": 0, "too_close_to_tell": 6}, "mean_difference": -0.207, "mean_absolute_difference_as_percent_of_the_mean_size": 127.7, "mean_absolute_difference_in_changes_between_members_as_percent_of_their_mean_size": null}, "rev-vdW-DF2 against r²SCAN+rVV10": {"on_each_member's_sign": {"agree": 4, "disagree": 0}, "on_each_pair's_order": {"agree": 0, "disagree": 0, "too_close_to_tell": 6}, "mean_difference": 0.02, "mean_absolute_difference_as_percent_of_the_mean_size": 15.4, "mean_absolute_difference_in_changes_between_members_as_percent_of_their_mean_size": null}, "ωB97M-V against r²SCAN+rVV10": {"on_each_member's_sign": {"agree": 2, "disagree": 0}, "on_each_pair's_order": {"agree": 0, "disagree": 0, "too_close_to_tell": 1}, "mean_difference": -0.1, "mean_absolute_difference_as_percent_of_the_mean_size": 66.7, "mean_absolute_difference_in_changes_between_members_as_percent_of_their_mean_size": null}, "RPBE against r²SCAN+rVV10": {"on_each_member's_sign": {"agree": 0, "disagree": 4}, "on_each_pair's_order": {"agree": 0, "disagree": 0, "too_close_to_tell": 6}, "mean_difference": 0.633, "mean_absolute_difference_as_percent_of_the_mean_size": 389.2, "mean_absolute_difference_in_changes_between_members_as_percent_of_their_mean_size": null}, "ωB97M-V on a cluster against r²SCAN+rVV10": {"on_each_member's_sign": {"agree": 2, "disagree": 0}, "on_each_pair's_order": {"agree": 0, "disagree": 0, "too_close_to_tell": 1}, "mean_difference": -0.11, "mean_absolute_difference_as_percent_of_the_mean_size": 62.9, "mean_absolute_difference_in_changes_between_members_as_percent_of_their_mean_size": null}}}, {"quantity": "the adsorption energy, in eV", "methods_and_checks": [{"for": ["Si", "Si₀.₂₅Ge₀.₇₅"], "about": "Plane-wave PAW DFT on slabs in the DFT code, with no zero-point terms. A learned potential proposed the structures, r²SCAN+rVV10 converged them, and any other method is a single point on those. This sort of step missed our check against measurements. Against 3 measured activation energies of hydrides' and HCl's sticking on Si(001) and Ge(001), with zero-point terms added and the lowest of our mechanisms for each, r²SCAN+rVV10 was off by 0.33 eV on average (98% of their mean size), and too low in each. On the same structures the error was 0.26 eV (77%) in HSE06-D3(BJ), 0.21 eV (62%) in rev-vdW-DF2, 0.19 eV (57%) in RPBE. An apparent activation energy of sticking is only a rough measure of the saddle's energy from the gas. RPBE has no dispersion term, so can put a state that dispersion binds, as it does a large adsorbed molecule, far too high. The methods' agreement is therefore also counted without it. A value “on a cluster” is a hybrid's on the slab, corrected to the named method on a cluster that is cut from it, and so isn't independent of that hybrid's."}, {"for": ["Si₀.₅Ge₀.₅", "Si₀.₇₅Ge₀.₂₅"], "about": "Plane-wave PAW DFT on slabs in the DFT code, with no zero-point terms. A learned potential proposed the structures, r²SCAN+rVV10 converged them, and any other method is a single point on those. This sort of step missed our check against measurements. Against 3 measured activation energies of hydrides' and HCl's sticking on Si(001) and Ge(001), with zero-point terms added and the lowest of our mechanisms for each, r²SCAN+rVV10 was off by 0.33 eV on average (98% of their mean size), and too low in each. On the same structures the error was 0.26 eV (77%) in HSE06-D3(BJ), 0.21 eV (62%) in rev-vdW-DF2, 0.19 eV (57%) in RPBE. An apparent activation energy of sticking is only a rough measure of the saddle's energy from the gas. RPBE has no dispersion term, so can put a state that dispersion binds, as it does a large adsorbed molecule, far too high. The methods' agreement is therefore also counted without it."}], "members": [{"member": "Si", "r²SCAN+rVV10": -0.36, "HSE06-D3(BJ)": -0.52, "rev-vdW-DF2": -0.38, "RPBE": 0.15, "ωB97M-V on a cluster": -0.5}, {"member": "Si₀.₂₅Ge₀.₇₅", "note": "Its own record lists a doubt.", "r²SCAN+rVV10": -0.4, "HSE06-D3(BJ)": -0.6, "rev-vdW-DF2": -0.39, "RPBE": 0.33, "ωB97M-V on a cluster": -0.55}, {"member": "Si₀.₅Ge₀.₅", "r²SCAN+rVV10": -0.41, "HSE06-D3(BJ)": -0.6, "rev-vdW-DF2": -0.4, "RPBE": 0.29, "ωB97M-V": -0.53}, {"member": "Si₀.₇₅Ge₀.₂₅", "r²SCAN+rVV10": -0.38, "HSE06-D3(BJ)": -0.56, "rev-vdW-DF2": -0.38, "RPBE": 0.3, "ωB97M-V": -0.48}], "agreement": {"margin": 0.03, "all methods but RPBE and ωB97M-V on a cluster": {"on_each_member's_sign": {"agree": 4, "disagree": 0}, "on_each_pair's_order": {"agree": 0, "disagree": 0, "too_close_to_tell": 6}}, "all methods": {"on_each_member's_sign": {"agree": 0, "disagree": 4}, "on_each_pair's_order": {"agree": 0, "disagree": 3, "too_close_to_tell": 3}}, "HSE06-D3(BJ) against r²SCAN+rVV10": {"on_each_member's_sign": {"agree": 4, "disagree": 0}, "on_each_pair's_order": {"agree": 2, "disagree": 0, "too_close_to_tell": 4}, "mean_difference": -0.182, "mean_absolute_difference_as_percent_of_the_mean_size": 47.1, "mean_absolute_difference_in_changes_between_members_as_percent_of_their_mean_size": null}, "rev-vdW-DF2 against r²SCAN+rVV10": {"on_each_member's_sign": {"agree": 4, "disagree": 0}, "on_each_pair's_order": {"agree": 0, "disagree": 0, "too_close_to_tell": 6}, "mean_difference": 0.0, "mean_absolute_difference_as_percent_of_the_mean_size": 2.6, "mean_absolute_difference_in_changes_between_members_as_percent_of_their_mean_size": null}, "ωB97M-V against r²SCAN+rVV10": {"on_each_member's_sign": {"agree": 2, "disagree": 0}, "on_each_pair's_order": {"agree": 0, "disagree": 0, "too_close_to_tell": 1}, "mean_difference": -0.11, "mean_absolute_difference_as_percent_of_the_mean_size": 27.8, "mean_absolute_difference_in_changes_between_members_as_percent_of_their_mean_size": null}, "RPBE against r²SCAN+rVV10": {"on_each_member's_sign": {"agree": 0, "disagree": 4}, "on_each_pair's_order": {"agree": 0, "disagree": 2, "too_close_to_tell": 4}, "mean_difference": 0.655, "mean_absolute_difference_as_percent_of_the_mean_size": 169.0, "mean_absolute_difference_in_changes_between_members_as_percent_of_their_mean_size": null}, "ωB97M-V on a cluster against r²SCAN+rVV10": {"on_each_member's_sign": {"agree": 2, "disagree": 0}, "on_each_pair's_order": {"agree": 1, "disagree": 0}, "mean_difference": -0.145, "mean_absolute_difference_as_percent_of_the_mean_size": 38.2, "mean_absolute_difference_in_changes_between_members_as_percent_of_their_mean_size": 25.0}}}, {"quantity": "the reaction energy, in eV", "methods_and_checks": [{"for": ["Si", "Si₀.₂₅Ge₀.₇₅"], "about": "Plane-wave PAW DFT on slabs in the DFT code, with no zero-point terms. A learned potential proposed the structures, r²SCAN+rVV10 converged them, and any other method is a single point on those. This sort of step missed our check against measurements. Against 3 measured activation energies of hydrides' and HCl's sticking on Si(001) and Ge(001), with zero-point terms added and the lowest of our mechanisms for each, r²SCAN+rVV10 was off by 0.33 eV on average (98% of their mean size), and too low in each. On the same structures the error was 0.26 eV (77%) in HSE06-D3(BJ), 0.21 eV (62%) in rev-vdW-DF2, 0.19 eV (57%) in RPBE. An apparent activation energy of sticking is only a rough measure of the saddle's energy from the gas. RPBE has no dispersion term, so can put a state that dispersion binds, as it does a large adsorbed molecule, far too high. The methods' agreement is therefore also counted without it. A value “on a cluster” is a hybrid's on the slab, corrected to the named method on a cluster that is cut from it, and so isn't independent of that hybrid's."}, {"for": ["Si₀.₅Ge₀.₅", "Si₀.₇₅Ge₀.₂₅"], "about": "Plane-wave PAW DFT on slabs in the DFT code, with no zero-point terms. A learned potential proposed the structures, r²SCAN+rVV10 converged them, and any other method is a single point on those. This sort of step missed our check against measurements. Against 3 measured activation energies of hydrides' and HCl's sticking on Si(001) and Ge(001), with zero-point terms added and the lowest of our mechanisms for each, r²SCAN+rVV10 was off by 0.33 eV on average (98% of their mean size), and too low in each. On the same structures the error was 0.26 eV (77%) in HSE06-D3(BJ), 0.21 eV (62%) in rev-vdW-DF2, 0.19 eV (57%) in RPBE. An apparent activation energy of sticking is only a rough measure of the saddle's energy from the gas. RPBE has no dispersion term, so can put a state that dispersion binds, as it does a large adsorbed molecule, far too high. The methods' agreement is therefore also counted without it."}], "members": [{"member": "Si", "r²SCAN+rVV10": -2.49, "HSE06-D3(BJ)": -2.73, "rev-vdW-DF2": -2.35, "RPBE": -1.51}, {"member": "Si₀.₂₅Ge₀.₇₅", "note": "Its own record lists a doubt.", "r²SCAN+rVV10": -2.42, "HSE06-D3(BJ)": -2.65, "rev-vdW-DF2": -2.17, "RPBE": -1.48, "ωB97M-V on a cluster": -2.54}, {"member": "Si₀.₅Ge₀.₅", "r²SCAN+rVV10": -2.42, "HSE06-D3(BJ)": -2.64, "rev-vdW-DF2": -2.2, "RPBE": -1.4, "ωB97M-V": -2.58}, {"member": "Si₀.₇₅Ge₀.₂₅", "r²SCAN+rVV10": -2.45, "HSE06-D3(BJ)": -2.67, "rev-vdW-DF2": -2.27, "RPBE": -1.54, "ωB97M-V": -2.6}], "agreement": {"margin": 0.03, "all methods but RPBE and ωB97M-V on a cluster": {"on_each_member's_sign": {"agree": 4, "disagree": 0}, "on_each_pair's_order": {"agree": 3, "disagree": 0, "too_close_to_tell": 3}}, "all methods": {"on_each_member's_sign": {"agree": 4, "disagree": 0}, "on_each_pair's_order": {"agree": 1, "disagree": 0, "too_close_to_tell": 5}}, "HSE06-D3(BJ) against r²SCAN+rVV10": {"on_each_member's_sign": {"agree": 4, "disagree": 0}, "on_each_pair's_order": {"agree": 3, "disagree": 0, "too_close_to_tell": 3}, "mean_difference": -0.227, "mean_absolute_difference_as_percent_of_the_mean_size": 9.3, "mean_absolute_difference_in_changes_between_members_as_percent_of_their_mean_size": 29.2}, "rev-vdW-DF2 against r²SCAN+rVV10": {"on_each_member's_sign": {"agree": 4, "disagree": 0}, "on_each_pair's_order": {"agree": 3, "disagree": 0, "too_close_to_tell": 3}, "mean_difference": 0.198, "mean_absolute_difference_as_percent_of_the_mean_size": 8.1, "mean_absolute_difference_in_changes_between_members_as_percent_of_their_mean_size": 154.2}, "ωB97M-V against r²SCAN+rVV10": {"on_each_member's_sign": {"agree": 2, "disagree": 0}, "on_each_pair's_order": {"agree": 0, "disagree": 0, "too_close_to_tell": 1}, "mean_difference": -0.155, "mean_absolute_difference_as_percent_of_the_mean_size": 6.4, "mean_absolute_difference_in_changes_between_members_as_percent_of_their_mean_size": 33.3}, "RPBE against r²SCAN+rVV10": {"on_each_member's_sign": {"agree": 4, "disagree": 0}, "on_each_pair's_order": {"agree": 1, "disagree": 0, "too_close_to_tell": 5}, "mean_difference": 0.963, "mean_absolute_difference_as_percent_of_the_mean_size": 39.4, "mean_absolute_difference_in_changes_between_members_as_percent_of_their_mean_size": 154.2}}}]}